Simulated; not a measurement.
{"formula": "Cu2MgSiSe3S", "space_group": "Cm", "property": "point defect", "of": {"defect": "Co on Mg's site"}, "method": {"name": "HSE06 supercell at one k-point, with the atoms held where r²SCAN left them after a search in PBEsol, and corrected for its size", "program": "VASP 6.6.1, with our DFT code for the band gap and the permittivities, and pydefect 0.10.1 for the correction", "known_error": "Twelve levels of V to Ni in five semiconductors, none an oxide or halide, lay 0.2 eV too near the valence band on average and up to 0.75."}, "notes": ["Charges from +3 to −3 were calculated, in a supercell of 48 atoms whose images lie 10.3 Å apart. There, at one mean-value k-point, away from Γ, VASP relaxed 39 defect structures with PBEsol, and then, with r²SCAN, the best at each charge that the defect held. A relaxation stops, often at its first step in the second functional, once it is predicted to gain under 4 meV more in the first or 8 meV in the second, and that gain is counted. One that runs out of steps may have up to 50 meV left. The size correction (after Kumagai and Oba) uses a static permittivity of 8.8 to 9.1 by axis.", "Where Co has a partly filled d or f shell, its levels are less sure, since its structures and spins come from semilocal functionals, and a hybrid too can misplace such a shell.", "Only the nearest neighbours are listed, so longer bonds may be left out.", "The remaining notes are on the crystal's structure and ground state.", "r²SCAN puts Cu's and Ag's filled d levels too high, so such a compound's gap is typically 0.6 to 1.1 eV too narrow, and can close."], "structure": {"cell": {"a": 7.922, "b": 7.937, "c": 6.629, "beta": 126.18}, "sites": [["Cu", "4b", 0, 0.2359, 0], ["Mg", "2a", 0.4812, 0, 0.4739], ["Si", "2a", 0.9988, 0, 0.4828], ["Se", "2a", 0.6395, 0, 0.2252], ["Se", "4b", 0.1235, 0.2298, 0.7423], ["S", "2a", 0.0955, 0, 0.2384]], "relaxed_in": "r²SCAN", "starting_structure": "a calculated one from the Open Quantum Materials Database"}, "values": {"host_band_gap_eV": 2.22, "stable_charges": [0, -1], "transition_levels": [{"charges": "0/-1", "above_valence_band_eV": 1.67, "below_conduction_band_eV": 0.55}]}, "ground_state": {"method": "r²SCAN", "program": "our DFT code", "energy_above_hull_meV_per_atom": 20, "magnetic_order": "none"}, "notes_on_the_results": {"notes": ["VASP then ran HSE06 on three of the defect's structures and on the perfect cell, with the atoms held. Those are the states that were stable in r²SCAN or might become so, with any other spin that lay lowest in PBEsol but that neither of the two could hold, and the hybrid hasn't tested any other charge. The valence-band top is the perfect cell's highest level, moved by r²SCAN's step from its k-point to the true top, and the gap of 2.2 eV is HSE06's by our DFT code.", "As the Fermi level rises through the gap, the defect's charge goes from 0 to −1. (0/−1) lies 1.67 eV above the valence-band top and 0.55 eV below the conduction-band bottom. No positive state was found to be stable in the gap.", "Counting from the valence-band top, the study from r²SCAN's energies, in the same gap, has (0/−1) at 1.52 eV.", "At a charge of 0, with three unpaired electrons and 92% of the atoms' spin on one Co, it has 1 S at 2.34 Å and 3 Se at 2.46 to 2.48 Å, where Mg had 1 S at 2.48 Å and 3 Se at 2.59 Å. At a charge of −1, with two unpaired electrons and 97% of the atoms' spin on one Co, it has 1 S at 2.27 Å and 3 Se at 2.43 to 2.50 Å, where Mg had 1 S at 2.48 Å and 3 Se at 2.59 Å.", "In HSE06 some of the charge is in a band at a charge of +1, so that state is left out."]}, "run_times": {"this_property": ["Our DFT code, r²SCAN single point (8 atoms, 60 k-points): 13 s on 4 vCPUs (AMD EPYC).", "Our DFT code, HSE06 single point with band energies (8 atoms, 100 k-points, bands at 3 k-points): 94 s on 16 vCPUs (AMD EPYC).", "Our DFT code, r²SCAN single point with band energies (8 atoms, 5×5×5 k-mesh, bands at 4 k-points): 16 s on 4 vCPUs (AMD EPYC).", "Our DFT code, r²SCAN DFPT Γ-point phonons, permittivity and Born charges with their ground state (8 atoms, 128 k-points, further k-points of its own for the field's response): 67 s on 16 vCPUs (AMD EPYC).", "pydefect, finite-size charge corrections, 42 runs: 1 to 4 s each on 4 vCPUs (AMD EPYC), summing to 91 s.", "Its runs, timed or not, include those on the perfect crystal, and the semilocal search for the defect's structures."]}}